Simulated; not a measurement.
{"formula": "Sr5PdPt", "space_group": "P2_1/m", "property": "electric field gradients and quadrupole couplings", "method": {"name": "r²SCAN", "program": "our DFT code", "known_error": "These runs use's own PAW data, which differ from the ground state's."}, "notes": ["The gradients are for atoms at rest. Vzz is the tensor's principal value of largest size. A coupling is the size of eQVzz/h, for the isotope's tabulated quadrupole moment Q (Stone, IAEA, INDC(NDS)-0833, 2021). A site's number counts its element's sites in the structure's order.", "Spin–orbit coupling is left out, which can move the gradients at and beside Pt. In our tests it moved some heavy elements' by next to nothing, and Bi's in Bi₂Se₃ by over half.", "We haven't compared a gradient at Pt with measurement, so the known error doesn't cover it."], "caution": "Some of these results are doubtful; see the notes after them.", "values": {"sites": {"Sr1": {"Vzz_1e21_V_per_m2": 1.75, "asymmetry": 0.79, "isotope": "87Sr", "quadrupole_coupling_size_MHz": 12.9, "highest_NQR_line_MHz": 2.04}, "Sr2": {"Vzz_1e21_V_per_m2": 5.15, "asymmetry": 0.1, "isotope": "87Sr", "quadrupole_coupling_size_MHz": 38.0, "highest_NQR_line_MHz": 6.33}, "Sr3": {"Vzz_1e21_V_per_m2": -1.4, "asymmetry": 0.57, "isotope": "87Sr", "quadrupole_coupling_size_MHz": 10.4, "highest_NQR_line_MHz": 1.68}, "Sr4": {"Vzz_1e21_V_per_m2": 3.42, "asymmetry": 0.28, "isotope": "87Sr", "quadrupole_coupling_size_MHz": 25.2, "highest_NQR_line_MHz": 4.18}, "Sr5": {"Vzz_1e21_V_per_m2": 2.96, "asymmetry": 0.07, "isotope": "87Sr", "quadrupole_coupling_size_MHz": 21.8, "highest_NQR_line_MHz": 3.64}, "Pd": {"Vzz_1e21_V_per_m2": -3.2, "asymmetry": 1.0, "isotope": "105Pd", "quadrupole_coupling_size_MHz": 51.1, "highest_NQR_line_MHz": 13.5}, "Pt": {"Vzz_1e21_V_per_m2": -7.14, "asymmetry": 0.72, "Vzz_axis": "towards a neighbouring Sr"}}}, "structure": {"cell": {"a": 8.479, "b": 4.46, "c": 14.168, "beta": 92.67}, "sites": [["Sr", "2e", 0.0661, 0.25, 0.1778], ["Sr", "2e", 0.3469, 0.25, 0.7776], ["Sr", "2e", 0.35, 0.25, 0.3716], ["Sr", "2e", 0.6764, 0.25, 0.9816], ["Sr", "2e", 0.8611, 0.25, 0.4286], ["Pd", "2e", 0.9397, 0.25, 0.6573], ["Pt", "2e", 0.4383, 0.25, 0.1509]], "relaxed_in": "r²SCAN", "starting_structure": "a calculated one from the Alexandria database"}, "ground_state": {"method": "r²SCAN", "program": "our DFT code", "energy_above_hull_meV_per_atom": 53, "magnetic_order": "none"}, "notes_on_the_results": {"notes": ["By Löwdin's projections in our DFT code, Pt's d orbitals hold 9.21 electrons, and dxy + dx²−y² − (dxz + dyz)/2 − dz² is 0.00, with z along the axis of Vzz. These counts move charge from anions to cations, so they compare only between sites with like neighbours, and to about 0.03 electron. A positive imbalance makes Vzz more positive, but uneven p orbitals, which aren't counted, often outweigh it.", "The gradient at Pd and Pt is what is left of large parts that cancel. In our repeats of gradients over 0.3 × 10²¹ V/m² that passed our other checks, our DFT code's and VASP's sizes differed by over a quarter at 3 of 36 sites of Pd.", "At Sr1, Sr2, Sr3, Sr4, Sr5 and Pd, a coarser mesh of k-points may change the gradient by up to a quarter, or by 0.04 × 10²¹ V/m² where it is small.", "Where the asymmetry is near 1, Vzz's sign and axis say little."]}, "run_times": {"this_property": ["Our DFT code, r²SCAN single point with electric field gradients (14 atoms, 396 k-points): 1.7 min on 16 vCPUs (Intel Xeon).", "Our DFT code, r²SCAN single point with electric field gradients on a coarser k-mesh as a check (14 atoms, 180 k-points): 2.1 min on 4 vCPUs (Intel Xeon).", "Our DFT code, r²SCAN single point (14 atoms, 180 k-points): 14 s on 16 vCPUs (AMD EPYC).", "Together these used 39 vCPU-minutes."]}}